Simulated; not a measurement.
{"formula": "C13H9Cl2N5O2S", "space_group": "P-1", "property": "electric field gradients and quadrupole couplings", "method": {"name": "r²SCAN+rVV10", "program": "dft", "known_error": "In our tests on 74 crystals, 83 quadrupole couplings of various elements lay typically 10% from the measured ones, and within 25% four times in five, though small ones can be far off."}, "notes": ["The gradients are for atoms at rest. Vzz is the tensor's principal value of largest size. A coupling is the size of eQVzz/h, for the isotope's tabulated quadrupole moment Q (Stone, IAEA, INDC(NDS)-0833, 2021). A site's number counts its element's sites in the structure's order.", "Our tests had no ²H, and no ¹⁴N in a molecule. Where water or a CH₃, NH₃ or NH₄ group turns, a measured coupling is an average, and can be far smaller.", "The remaining notes are on the crystal's structure and ground state.", "In a crystal of molecules, the gap in r²SCAN+rVV10 was typically 35 to 45% narrower than by G₀W₀ in our tests."], "caution": "Some of these results are doubtful; see the notes after them.", "values": {"sites": {"C1": {"Vzz_1e21_V_per_m2": -2.95, "asymmetry": 0.89}, "C2": {"Vzz_1e21_V_per_m2": -2.53, "asymmetry": 0.87}, "C3": {"Vzz_1e21_V_per_m2": 3.07, "asymmetry": 0.35}, "C4": {"Vzz_1e21_V_per_m2": -1.7, "asymmetry": 0.18}, "C5": {"Vzz_1e21_V_per_m2": 3.04, "asymmetry": 0.37}, "C6": {"Vzz_1e21_V_per_m2": 2.89, "asymmetry": 0.27}, "C7": {"Vzz_1e21_V_per_m2": 3.29, "asymmetry": 0.09}, "C8": {"Vzz_1e21_V_per_m2": 2.93, "asymmetry": 0.02}, "C9": {"Vzz_1e21_V_per_m2": 3.19, "asymmetry": 0.37}, "C10": {"Vzz_1e21_V_per_m2": -2.91, "asymmetry": 0.25}, "C11": {"Vzz_1e21_V_per_m2": -2.92, "asymmetry": 0.75}, "C12": {"Vzz_1e21_V_per_m2": -2.48, "asymmetry": 0.3}, "C13": {"Vzz_1e21_V_per_m2": 3.36, "asymmetry": 0.1}, "H1": {"Vzz_1e21_V_per_m2": 2.84, "asymmetry": 0.06, "isotope": "2H", "quadrupole_coupling_size_MHz": 0.196, "highest_NQR_line_MHz": 0.15}, "H2": {"Vzz_1e21_V_per_m2": 3.0, "asymmetry": 0.19, "isotope": "2H", "quadrupole_coupling_size_MHz": 0.207, "highest_NQR_line_MHz": 0.165}, "H3": {"Vzz_1e21_V_per_m2": 2.86, "asymmetry": 0.07, "isotope": "2H", "quadrupole_coupling_size_MHz": 0.197, "highest_NQR_line_MHz": 0.151}, "H4": {"Vzz_1e21_V_per_m2": 2.81, "asymmetry": 0.08, "isotope": "2H", "quadrupole_coupling_size_MHz": 0.194, "highest_NQR_line_MHz": 0.149}, "H5": {"Vzz_1e21_V_per_m2": 2.92, "asymmetry": 0.06, "isotope": "2H", "quadrupole_coupling_size_MHz": 0.202, "highest_NQR_line_MHz": 0.154}, "H6": {"Vzz_1e21_V_per_m2": 2.82, "asymmetry": 0.04, "isotope": "2H", "quadrupole_coupling_size_MHz": 0.195, "highest_NQR_line_MHz": 0.148}, "H7": {"Vzz_1e21_V_per_m2": 2.9, "asymmetry": 0.07, "isotope": "2H", "quadrupole_coupling_size_MHz": 0.2, "highest_NQR_line_MHz": 0.153}, "H8": {"Vzz_1e21_V_per_m2": 2.83, "asymmetry": 0.05, "isotope": "2H", "quadrupole_coupling_size_MHz": 0.195, "highest_NQR_line_MHz": 0.149}, "H9": {"Vzz_1e21_V_per_m2": 2.79, "asymmetry": 0.07, "isotope": "2H", "quadrupole_coupling_size_MHz": 0.193, "highest_NQR_line_MHz": 0.148}, "O1": {"Vzz_1e21_V_per_m2": 11.6, "asymmetry": 0.1, "isotope": "17O", "quadrupole_coupling_size_MHz": 7.19, "highest_NQR_line_MHz": 2.15}, "O2": {"Vzz_1e21_V_per_m2": 11.5, "asymmetry": 0.22, "isotope": "17O", "quadrupole_coupling_size_MHz": 7.13, "highest_NQR_line_MHz": 2.12}, "N1": {"Vzz_1e21_V_per_m2": -8.92, "asymmetry": 0.45, "isotope": "14N", "quadrupole_coupling_size_MHz": 4.41, "highest_NQR_line_MHz": 3.8}, "N2": {"Vzz_1e21_V_per_m2": -8.99, "asymmetry": 0.71, "isotope": "14N", "quadrupole_coupling_size_MHz": 4.44, "highest_NQR_line_MHz": 4.12}, "N3": {"Vzz_1e21_V_per_m2": -9.31, "asymmetry": 0.37, "isotope": "14N", "quadrupole_coupling_size_MHz": 4.6, "highest_NQR_line_MHz": 3.88}, "N4": {"Vzz_1e21_V_per_m2": -10.3, "asymmetry": 0.34, "isotope": "14N", "quadrupole_coupling_size_MHz": 5.08, "highest_NQR_line_MHz": 4.24}, "N5": {"Vzz_1e21_V_per_m2": -5.63, "asymmetry": 0.56, "isotope": "14N", "quadrupole_coupling_size_MHz": 2.78, "highest_NQR_line_MHz": 2.47}, "S": {"Vzz_1e21_V_per_m2": 4.15, "asymmetry": 0.43, "isotope": "33S", "quadrupole_coupling_size_MHz": 6.97, "highest_NQR_line_MHz": 3.59}, "Cl1": {"Vzz_1e21_V_per_m2": 36.8, "asymmetry": 0.16, "Vzz_axis": "towards a neighbouring C", "isotope": "35Cl", "quadrupole_coupling_size_MHz": 72.7, "highest_NQR_line_MHz": 36.5}, "Cl2": {"Vzz_1e21_V_per_m2": 36.1, "asymmetry": 0.16, "Vzz_axis": "towards a neighbouring C", "isotope": "35Cl", "quadrupole_coupling_size_MHz": 71.3, "highest_NQR_line_MHz": 35.8}}}, "structure": {"cell": {"a": 7.427, "b": 8.394, "c": 12.808, "alpha": 89.16, "beta": 84.23, "gamma": 64.5}, "sites": [["C", "2i", 0.0295, 0.2348, 0.0153], ["C", "2i", 0.0482, 0.2963, 0.9146], ["C", "2i", 0.1818, 0.1902, 0.0802], ["C", "2i", 0.2239, 0.3139, 0.8805], ["C", "2i", 0.2616, 0.1598, 0.3683], ["C", "2i", 0.3327, 0.9576, 0.6976], ["C", "2i", 0.3359, 0.279, 0.3331], ["C", "2i", 0.3546, 0.2076, 0.0452], ["C", "2i", 0.3763, 0.2694, 0.9459], ["C", "2i", 0.379, 0.7172, 0.4627], ["C", "2i", 0.3907, 0.9813, 0.371], ["C", "2i", 0.4047, 0.0799, 0.6635], ["C", "2i", 0.4608, 0.7791, 0.6986], ["H", "2i", 0.1037, 0.2043, 0.3937], ["H", "2i", 0.1287, 0.2825, 0.6446], ["H", "2i", 0.1618, 0.144, 0.1579], ["H", "2i", 0.1742, 1.0045, 0.7229], ["H", "2i", 0.2341, 0.4173, 0.3316], ["H", "2i", 0.4024, 0.6854, 0.7241], ["H", "2i", 0.4725, 0.1726, 0.0964], ["H", "2i", 0.5103, 0.2845, 0.9182], ["H", "2i", 0.4759, 0.3386, 0.5082], ["O", "2i", 0.0941, 0.5623, 0.741], ["O", "2i", 0.4602, 0.3907, 0.7519], ["N", "2i", 0.0923, 0.7613, 0.4202], ["N", "2i", 0.1255, 0.8893, 0.3807], ["N", "2i", 0.2465, 0.6516, 0.4725], ["N", "2i", 0.2684, 0.2617, 0.6631], ["N", "2i", 0.3069, 0.8645, 0.4069], ["S", "2i", 0.2626, 0.3984, 0.7559], ["Cl", "2i", 0.1412, 0.6559, 0.1642], ["Cl", "2i", 0.1842, 0.7871, 0.9383]], "relaxed_in": "r²SCAN+rVV10", "starting_structure": "a measured one from the Crystallography Open Database"}, "ground_state": {"method": "r²SCAN+rVV10", "program": "dft", "energy_above_hull_meV_per_atom": 370, "magnetic_order": "none"}, "notes_on_the_results": {"notes": ["By Löwdin's projections, Cl1's p orbital along the axis of Vzz holds 1.24 electrons, and the two across it 1.92 each on average; Cl2's p orbital along the axis of Vzz holds 1.26 electrons, and the two across it 1.93 each on average. These counts move charge from anions to cations, so they compare only between sites with like neighbours, and to about 0.03 electron. In our tests such counts followed large changes of a gradient, but not always those of about 10%.", "Where the asymmetry is near 1, Vzz's sign and axis say little."]}, "run_times": {"this_property": ["r²SCAN+rVV10 single point with electric field gradients (64 atoms, 75 k-points): 42 s on 16 vCPUs (Intel Xeon).", "r²SCAN+rVV10 single point (64 atoms, 75 k-points): 92 s on 16 vCPUs (Intel Xeon).", "Together these used 36 vCPU-minutes."]}}